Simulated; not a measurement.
{"title": "Later ligand exchange, on hydroxylated monoclinic HfO₂(001), with 7.6 bridging OH per nm²: first MgCp₂ binds at O–H and loses Cp as CpH; and in this step the grafted group loses Cp as CpH to another O–H", "sort": "later ligand exchange", "process": "Steps of this sort occur in a precursor's half-cycle of atomic layer deposition. These molecules and this surface are one of many combinations that were calculated for comparison, and need not be a working process.", "equation": "O–H* + O–Mg(C₅H₅)* → (O)₂Mg* + CpH", "notation": "A star marks what is bound to the surface. The atoms before a grafted atom count the surface's hydrogens that its ligands have taken, and it may be bonded to more. Cp is cyclopentadienyl.", "surface": "hydroxylated monoclinic HfO₂(001), with 7.6 bridging OH per nm², carrying the product of O–H* + MgCp₂ → O–Mg(C₅H₅)* + CpH. Its Mg atom is bonded to two O and one OH of the face's own", "molecules": ["MgCp₂, bis(cyclopentadienyl)magnesium", "CpH, cyclopentadiene"], "series": [{"series": "on several surfaces: first MgCp₂ binds at X–H and loses Cp as CpH; and in this step the grafted group loses Cp as CpH to another X–H", "what_changes": "the surface", "here": "hydroxylated monoclinic HfO₂(001), with 7.6 bridging OH per nm²"}, {"series": "on hydroxylated monoclinic HfO₂(001), with 7.6 bridging OH per nm²: MgCp₂ loses one Cp after another, the first as it arrives from the gas", "what_changes": "the number of ligands already lost", "here": 1}], "method": {"slab": "The slab was cut from the bulk crystal, with 4 trilayers, of which the lowest is held. Water was split on it, at places that were sought with the learned potential PET-MAD and ranked in r²SCAN+rVV10. Its back has the same ending, which is held too. The cell has r²SCAN+rVV10's own lattice constants. For this record DFT relaxed all but the 36 held atoms of the slab's 130 (Hf₃₂MgC₅H₂₀O₇₂), in a periodic cell of 10.18 by 10.37 Å at 90° (1.06 nm²) that is 27.5 Å high. Any DFT that went into making the slab beforehand, as for its lattice constants, was done in our DFT code, another plane-wave PAW code.", "dft": "Plane-wave PAW DFT in VASP 6.6.1, with a cutoff of 500 eV, the Γ point alone, Gaussian smearing of 0.01 eV and a dipole correction. Each gas is one molecule in a box, at the same cutoff. The PAW datasets are VASP's C_GW_new, H_GW, Hf_sv_GW, Mg and O_GW_new, whose projectors are applied in real space on slabs. Structures were converged on r²SCAN+rVV10's own forces, to 0.03 eV/Å unless a doubt says otherwise, by our optimiser, in which a learned potential only chooses the next point. Each energy is then a single point from a fresh start, with its total moment held at a whole number. Where a closed shell on a slab had orbitals that polarise easily, or a narrow gap, a start with opposed moments was tried too, and a triplet if that won, if the gap was narrow or, in r²SCAN+rVV10, if one atom had filled and empty levels close together. A molecule with a small gap was tried at other total moments. Other methods began from r²SCAN+rVV10's moments, and on a slab kept an open shell's total. The lowest state is given, and that search can miss a lower one. The values in HSE06-D3(BJ), rev-vdW-DF2 and RPBE are such single points on r²SCAN+rVV10's structures, and not those methods' own minima or saddles. RPBE has no dispersion term, so can put a state that dispersion binds, as it does a large adsorbed molecule, far too high. Short launches in RPBE start each run, seed its spins, and print the charges of r²SCAN+rVV10's orbitals, which they then hold still. Their energies and forces, of which VASP can warn, aren't used.", "search": "Paths were searched with the potential PET-MAD (PET-MAD-S 1.6, learned from r²SCAN without spin), with D3(BJ) added. From 24 choices of reacting atoms it relaxed 217 poses with the bonds half made, tried to climb from 32 of them to saddles, and drove the bonds from 20 other starts, and found 45 paths, repeats included. The choices were of these sorts: at an OH bonded to two Hf and one Mg, with that group's own hydrogen; at an OH bonded to two Hf, with that group's own hydrogen; at an OH bonded to two Hf, with the proton of a neighbour, an OH bonded to two Hf; at an OH bonded to two Hf and one Mg, with the proton of a neighbour, an OH bonded to two Hf; at an O atom bonded to three Hf, with the proton of a neighbour, an OH bonded to two Hf; with the proton of an OH bonded to two Hf, the Mg keeping the bonds that it has. A second learned potential made 160 further searches for saddles. The path that is given began as the second potential's proposal. 9 of the lowest paths were then tried in DFT. The record gives one that runs downhill from the gas if there is one, and otherwise the lowest, preferring those without side reactions. Each saddle has a negative curvature in DFT, and was followed down on both sides. A lower path, or another reaction altogether, may exist.", "zero_point_terms": "They are harmonic, from the vibrations of 15 atoms at and around the reacting bonds, with all the others held. Each is for r²SCAN+rVV10's own states, and needn't suit a method whose value is between others. DFT's are from central differences of 0.03 Å, which soften the turning of an X–H, so that a free H₂'s or HF's reads up to about 200i cm⁻¹. "}, "known_errors": ["This sort of step missed our check against measurements. Against 4 measured apparent activation energies, of silanes with silica's OH and of water with Al–CH₃, with zero-point terms added, r²SCAN+rVV10 was off by 0.27 eV on average (31% of their mean size), and too low in 2. On the same structures the error was 0.26 eV (30%) in HSE06-D3(BJ), 0.28 eV (33%) in rev-vdW-DF2, 0.48 eV (56%) in RPBE. Of 5 differences over 0.3 eV between those cases, r²SCAN+rVV10 had the right sign in 3, and was off by 0.45 eV (55%) on average. One reference was measured in supercritical CO₂, and one is our slope through two measured rates. No barrier of a metal precursor, or on a nitride, was checked. As a rough test of energies, one molecule's ligand exchanges in r²SCAN+rVV10 released this share of a whole cycle's measured heat, which includes the film's condensation: 72% for Al₂O₃. These checks, and any counts of repeated searches, are from calculations in our DFT code, another code. On our DFT code's structures for 81 cases, VASP's barriers and energies differed from that code's by a mean 0.016 eV in r²SCAN+rVV10 (1.4% of their mean size), by 0.009 eV or less in HSE06-D3(BJ) and RPBE (under 1%), and by 0.031 eV in rev-vdW-DF2 (3%). In the 38 quickest of 64 cases that were repeated whole, r²SCAN+rVV10's values differed by a median 0.013 eV (1%). But three of those searches ended with another path or site, and had values up to fourfold, or 1.5 eV, apart.", "In 97 random steps of this kind, searched with one potential, a second search with twice the tries found a path more than 0.1 eV lower, or one with no barrier, in 16, where barriers averaged 0.9 eV. Three slower ones hadn't ended, and neither search can find a mechanism that wasn't among its routes.", "In our DFT code, a finer k-mesh moved barriers and reaction energies by under 0.01 eV on average (under 1%), and by 0.17 eV at most.", "Energies are electronic ones, extrapolated to no smearing, with no zero-point, thermal or entropy terms and no spin–orbit coupling. They hold for this slab and coverage, and the slab's size wasn't varied for this case."], "doubts": ["Some of these results are doubtful; see the notes after them."], "reacting_bonds": {"site_and_mechanism": "at an OH bonded to two Hf and one Mg, with that group's own hydrogen", "bonds_to_form": ["H116–C121"], "bonds_to_break": ["O113–H116"], "bonds_free_to_break_or_stay": ["Mg120–C121", "Mg120–C122", "Mg120–C123", "Mg120–C124", "Mg120–C125"]}, "outcome": "One saddle was found on the path. The path's largest rise is from the surface before the step to the products apart.", "values": [{"quantity": "barrier", "definition": "The energy of the saddle less that of the surface before the step.", "eV": {"r²SCAN+rVV10": 1.38, "HSE06-D3(BJ)": 1.45, "rev-vdW-DF2": 1.21, "RPBE": 1.19}, "agreement": "The slab's 3 methods with dispersion span 0.24 eV, or 17% of r²SCAN+rVV10's value.", "zero_point_term_to_add_eV": {"r²SCAN+rVV10": -0.11}}, {"quantity": "reverse barrier", "definition": "The energy of the saddle less that of the path's end.", "eV": {"r²SCAN+rVV10": 0.21, "HSE06-D3(BJ)": 0.27, "rev-vdW-DF2": 0.2, "RPBE": 0.21}, "agreement": "The slab's 3 methods with dispersion span 0.07 eV, or 33% of r²SCAN+rVV10's value.", "zero_point_term_to_add_eV": {"r²SCAN+rVV10": -0.11}}, {"quantity": "largest rise", "definition": "Each method's own largest rise from one state to a later one, between the reactants and the products, among the states that it calculated. In r²SCAN+rVV10 it's from the surface before the step to the products apart.", "eV": {"r²SCAN+rVV10": 2.5, "HSE06-D3(BJ)": 2.55, "rev-vdW-DF2": 2.21, "RPBE": 1.55}, "agreement": "The slab's 3 methods with dispersion span 0.34 eV, or 14% of r²SCAN+rVV10's value.", "zero_point_term_to_add_eV": {"r²SCAN+rVV10": -0.02}}, {"quantity": "reaction energy", "definition": "The energy of the products apart less that of the surface before the step. It's negative where the step releases energy. The surface after was relaxed from this path's end, and may not be in its lowest form.", "eV": {"r²SCAN+rVV10": 2.5, "HSE06-D3(BJ)": 2.55, "rev-vdW-DF2": 2.21, "RPBE": 1.55}, "agreement": "The slab's 3 methods with dispersion agree on the sign, and span 0.34 eV, or 14% of r²SCAN+rVV10's value. RPBE, without dispersion, has the same sign as r²SCAN+rVV10.", "zero_point_term_to_add_eV": {"r²SCAN+rVV10": -0.02}}, {"quantity": "reaction energy to the lowest product found", "definition": "The same equation's energy, to the lowest product of a separate search over sites and conformers, which a learned potential proposed and DFT relaxed. No path to that product was calculated. This case's series take this value. Its route or site, before it relaxed: at an OH bonded to two Hf, with the proton of a neighbour, an OH bonded to two Hf. In it O103 is bonded to Hf93 and Hf98; O112 is bonded to H117, Mg120 and Hf97; Mg120 is bonded to O112, O107, O102 and O113.", "eV": {"r²SCAN+rVV10": 1.65, "HSE06-D3(BJ)": 1.62, "rev-vdW-DF2": 1.3, "RPBE": 0.25}, "agreement": "The slab's 3 methods with dispersion agree on the sign, and span 0.35 eV, or 21% of r²SCAN+rVV10's value. RPBE, without dispersion, has the same sign as r²SCAN+rVV10."}, {"quantity": "reaction energy before anything leaves", "definition": "The energy of the path's end less that of the surface before the step.", "eV": {"r²SCAN+rVV10": 1.18, "HSE06-D3(BJ)": 1.18, "rev-vdW-DF2": 1.01, "RPBE": 0.98}, "agreement": "The slab's 3 methods with dispersion agree on the sign, and span 0.17 eV, or 14% of r²SCAN+rVV10's value. RPBE, without dispersion, has the same sign as r²SCAN+rVV10.", "zero_point_term_to_add_eV": {"r²SCAN+rVV10": 0.0}}, {"quantity": "desorption energy of what leaves", "definition": "The energy of the products apart less that of the path's end. It includes the surface's relaxation afterwards, and no barrier to it was searched for.", "eV": {"r²SCAN+rVV10": 1.32, "HSE06-D3(BJ)": 1.38, "rev-vdW-DF2": 1.19, "RPBE": 0.57}, "agreement": "The slab's 3 methods with dispersion agree on the sign, and span 0.19 eV, or 14% of r²SCAN+rVV10's value. RPBE, without dispersion, has the same sign as r²SCAN+rVV10.", "zero_point_term_to_add_eV": {"r²SCAN+rVV10": -0.02}}], "rate_constants": {"about": "log₁₀ of rates in s⁻¹ over one saddle at one site, by harmonic transition-state theory. Each takes its method's energies, and r²SCAN+rVV10's quantum vibrations of the atoms that the zero-point terms cover, with those under 50 cm⁻¹ raised to that. The spread is that of the methods with dispersion. It isn't the whole error, since tunnelling, other paths, anharmonic motion and the other atoms' entropy are left out. None is given where a barrier is too low for the theory, or from a molecule that the method binds by under 3kT. They haven't been checked against measurements, and aren't rates of growth or etching.", "tables": [{"of": "From the surface before the step over the saddle. The products lie above this saddle, so the whole step can be far slower.", "rates": [{"celsius": 100, "log10_per_second": {"r²SCAN+rVV10": -4.7, "HSE06-D3(BJ)": -5.6, "rev-vdW-DF2": -2.4, "RPBE": -2.0}, "spread_in_decades": 3.2}, {"celsius": 200, "log10_per_second": {"r²SCAN+rVV10": -1.1, "HSE06-D3(BJ)": -1.7, "rev-vdW-DF2": 0.8, "RPBE": 1.0}, "spread_in_decades": 2.5}, {"celsius": 300, "log10_per_second": {"r²SCAN+rVV10": 1.3, "HSE06-D3(BJ)": 0.7, "rev-vdW-DF2": 2.8, "RPBE": 3.0}, "spread_in_decades": 2.1}, {"celsius": 400, "log10_per_second": {"r²SCAN+rVV10": 3.0, "HSE06-D3(BJ)": 2.5, "rev-vdW-DF2": 4.3, "RPBE": 4.4}, "spread_in_decades": 1.8}]}, {"of": "Backwards from the path's end over the saddle. The molecule can desorb instead, so this doesn't rank gases by how readily they react.", "rates": [{"celsius": 100, "log10_per_second": {"r²SCAN+rVV10": 10.7, "HSE06-D3(BJ)": 9.9, "rev-vdW-DF2": 10.9, "RPBE": 10.7}, "spread_in_decades": 1.0}, {"celsius": 200, "log10_per_second": {"r²SCAN+rVV10": 11.0, "HSE06-D3(BJ)": 10.3, "rev-vdW-DF2": 11.1, "RPBE": 11.0}, "spread_in_decades": 0.8}, {"celsius": 300, "log10_per_second": {"r²SCAN+rVV10": 11.3, "HSE06-D3(BJ)": 10.7, "rev-vdW-DF2": 11.3, "RPBE": 11.2}, "spread_in_decades": 0.6}, {"celsius": 400, "log10_per_second": {"r²SCAN+rVV10": 11.4, "HSE06-D3(BJ)": 10.9, "rev-vdW-DF2": 11.5, "RPBE": 11.4}, "spread_in_decades": 0.6}]}]}, "notes": ["HSE06-D3(BJ)'s exact exchange is on VASP's coarser grid (PRECFOCK = Fast). "], "states": {"about": "All of these are r²SCAN+rVV10's, unless a key names another method. An atom's number is its place in the cell, and a bonded neighbour is any atom within about 1.3 times the sum of the covalent radii, which at a saddle can be a mere contact. Energies count from the surface before the step, with any arriving gas far away. An imaginary wavenumber is from DFT's curvature along a direction that the optimiser's model gave, so its size is roughly a lower limit. A slab's gap and edges are those of the whole thin slab at its k-points, surface states and underside included, so they aren't the material's own. Where a molecule has no bound empty level, its LUMO is a state of its box. The dipole is the whole cell's, and is positive where its positive end is on top. Bader's charges are from VASP's smooth valence density, in basins that critic2 found, and in tests lay up to 0.23 e from those of our DFT code (about 6% of Si's, and 10% of H's). Bader's charges are left out where their basins were doubtful, and on a slab with covalent bonds between like atoms, where their signs can mislead. Hirshfeld's are on another scale, and are usually several times smaller. ", "in_order": [{"state": "the surface before the step", "is": "a minimum", "energy_eV": 0.0, "lengths_Å": {"H116–C121": 4.97, "O113–H116": 0.96, "Mg120–C121": 2.39, "Mg120–C122": 2.35, "Mg120–C123": 2.34, "Mg120–C124": 2.38, "Mg120–C125": 2.41}, "bonded_neighbours_Å": {"O113": "H116 0.96, Mg120 2.03, Hf98 2.18, Hf94 2.36", "H116": "O113 0.96", "Mg120": "O107 2.00, O102 2.00, O113 2.03, C123 2.34, C122 2.35, C124 2.38, C121 2.39, C125 2.41", "C121": "H126 1.08, C122 1.41, C125 1.42, Mg120 2.39", "C122": "H127 1.08, C121 1.41, C123 1.42, Mg120 2.35", "C123": "H128 1.08, C124 1.41, C122 1.42, Mg120 2.34", "C124": "H129 1.08, C123 1.41, C125 1.42, Mg120 2.38", "C125": "H130 1.08, C124 1.42, C121 1.42, Mg120 2.41"}, "hirshfeld_charges_e": {"O113": -0.34, "H116": 0.15, "Mg120": 0.39, "C121": -0.08, "C122": -0.09, "C123": -0.09, "C124": -0.09, "C125": -0.1}, "gap_eV": {"r²SCAN+rVV10": 3.25, "HSE06-D3(BJ)": 4.04}, "band_edges_from_the_vacuum_eV": {"r²SCAN+rVV10": {"highest_filled": -5.82, "lowest_empty": -2.57}, "HSE06-D3(BJ)": {"highest_filled": -6.24, "lowest_empty": -2.2}}, "dipole_e_Å": -0.16}, {"state": "the path's start", "is": "a minimum", "energy_eV": 0.0, "lengths_Å": {"H116–C121": 3.81, "O113–H116": 0.96, "Mg120–C121": 2.34, "Mg120–C122": 2.36, "Mg120–C123": 2.4, "Mg120–C124": 2.4, "Mg120–C125": 2.36}}, {"state": "the saddle", "is": "a saddle", "energy_eV": 1.38, "lengths_Å": {"H116–C121": 1.26, "O113–H116": 1.44, "Mg120–C121": 2.9, "Mg120–C122": 2.79, "Mg120–C123": 2.44, "Mg120–C124": 2.38, "Mg120–C125": 2.72}, "angles_deg": {"O113–H116–C121": 160, "Mg120–C121–H116": 51}, "imaginary_wavenumber_per_cm": 621, "bonded_neighbours_Å": {"O113": "Mg120 1.95, Hf98 2.07, Hf94 2.17", "H116": "C121 1.26", "Mg120": "O102 1.93, O107 1.94, O113 1.95, C124 2.38, C123 2.44", "C121": "H126 1.09, H116 1.26, C125 1.46, C122 1.46", "C122": "H127 1.08, C123 1.38, C121 1.46", "C123": "H128 1.08, C122 1.38, C124 1.45, Mg120 2.44", "C124": "H129 1.08, C125 1.38, C123 1.45, Mg120 2.38", "C125": "H130 1.08, C124 1.38, C121 1.46"}, "hirshfeld_charges_e": {"O113": -0.42, "H116": 0.07, "Mg120": 0.44, "C121": -0.07, "C122": -0.02, "C123": -0.07, "C124": -0.07, "C125": -0.03}, "gap_eV": {"r²SCAN+rVV10": 4.17, "HSE06-D3(BJ)": 5.0}, "dipole_e_Å": 0.36}, {"state": "the path's end", "is": "a minimum", "energy_eV": 1.18, "lengths_Å": {"H116–C121": 1.11, "O113–H116": 2.63, "Mg120–C121": 3.09, "Mg120–C122": 3.37, "Mg120–C123": 3.06, "Mg120–C124": 2.48, "Mg120–C125": 2.49}, "bonded_neighbours_Å": {"O113": "Mg120 1.90, Hf98 2.03, Hf94 2.11", "H116": "C121 1.11", "Mg120": "O113 1.90, O102 1.91, O107 1.92, C124 2.48, C125 2.49", "C121": "H126 1.10, H116 1.11, C122 1.49, C125 1.49", "C122": "H127 1.08, C123 1.35, C121 1.49", "C123": "H128 1.08, C122 1.35, C124 1.46", "C124": "H129 1.09, C125 1.37, C123 1.46, Mg120 2.48", "C125": "H130 1.08, C124 1.37, C121 1.49, Mg120 2.49"}, "hirshfeld_charges_e": {"O113": -0.49, "H116": 0.07, "Mg120": 0.45, "C121": -0.05, "C122": -0.01, "C123": -0.04, "C124": -0.03, "C125": -0.01}, "gap_eV": {"r²SCAN+rVV10": 3.31, "HSE06-D3(BJ)": 4.45}, "dipole_e_Å": 0.75}, {"state": "the surface after the step", "is": "a minimum", "bonded_neighbours_Å": {"O113": "Mg120 1.87, Hf98 2.04, Hf94 2.12", "Mg120": "O113 1.87, O102 1.87, O107 1.88"}, "bader_charges_e": {"O113": -1.36, "Mg120": 1.66}, "hirshfeld_charges_e": {"O113": -0.49, "Mg120": 0.65}, "gap_eV": {"r²SCAN+rVV10": 4.1, "HSE06-D3(BJ)": 4.88}, "band_edges_from_the_vacuum_eV": {"r²SCAN+rVV10": {"highest_filled": -6.25, "lowest_empty": -2.14}, "HSE06-D3(BJ)": {"highest_filled": -7.0, "lowest_empty": -2.12}}, "dipole_e_Å": 0.45}, {"state": "the leaving gas", "is": "a molecule of C₅H₆", "lengths_Å": {"H116–C121": 1.1}, "bonded_neighbours_Å": {"H116": "C121 1.10", "C121": "H116 1.10, H126 1.10, C122 1.49, C125 1.50", "C122": "H127 1.08, C123 1.35, C121 1.49", "C123": "H128 1.08, C122 1.35, C124 1.46", "C124": "H129 1.08, C125 1.35, C123 1.46", "C125": "H130 1.08, C124 1.35, C121 1.50"}, "hirshfeld_charges_e": {"H116": 0.06, "C121": -0.07, "C122": -0.05, "C123": -0.06, "C124": -0.06, "C125": -0.05}, "homo_lumo_gap_eV": {"r²SCAN+rVV10": 4.14, "HSE06-D3(BJ)": 4.99}}]}, "structures": {"about": "Positions in Å of the reacting groups and the atoms that hold them, with the vacuum along +z. The slab is periodic in its plane, so two bonded atoms may be printed a cell apart. The minima and saddles are r²SCAN+rVV10's.", "the path's start": "Hf94 1.58 8.02 15.54; Hf98 3.79 10.59 15.74; O113 2.89 9.17 17.13; H116 3.39 8.44 17.53; Mg120 1.42 10.38 17.83; C121 1.24 10.17 20.15; C122 -0.04 9.89 19.62; C123 -0.54 11.09 19.03; C124 0.45 12.10 19.20; C125 1.54 11.53 19.89; H126 1.87 9.47 20.69; H127 -0.57 8.95 19.69; H128 -1.53 11.22 18.62; H129 0.38 13.13 18.87; H130 2.45 12.05 20.18", "the saddle": "Hf94 1.63 8.02 15.56; Hf98 3.78 10.54 15.74; O113 2.91 9.09 16.93; H116 3.11 8.60 18.28; Mg120 1.56 10.24 17.72; C121 2.97 8.46 19.52; C122 1.55 8.13 19.56; C123 0.84 9.28 19.84; C124 1.79 10.35 20.09; C125 3.06 9.85 19.95; H126 3.74 7.73 19.75; H127 1.15 7.17 19.29; H128 -0.24 9.36 19.90; H129 1.53 11.37 20.38; H130 3.99 10.41 20.06", "the path's end": "Hf94 1.65 8.03 15.55; Hf98 3.76 10.53 15.75; O113 2.87 9.11 16.89; H116 1.95 7.48 18.73; Mg120 1.54 10.24 17.65; C121 1.47 7.88 19.65; C122 -0.01 7.93 19.55; C123 -0.44 9.20 19.74; C124 0.72 10.05 19.99; C125 1.86 9.30 19.94; H126 1.82 7.21 20.45; H127 -0.63 7.08 19.33; H128 -1.46 9.55 19.68; H129 0.68 11.11 20.24; H130 2.87 9.63 20.12"}, "notes_on_the_results": {"doubts": ["This path's product lies 0.9 eV above the lowest that was found in r²SCAN+rVV10, so the rise to it is this path's alone, and the step's may be far lower."]}, "run_times": ["search for the lowest product with the learned potential PET-MAD and D3(BJ), 2 runs (130 to 141 atoms): 447 to 518 s each on 16 vCPUs (AMD EPYC, Intel Xeon).", "first guesses at the step's saddles with the learned potential PET-MAD and D3(BJ), 2 runs (130 to 141 atoms): 583 to 1,445 s each on 16 vCPUs (AMD EPYC).", "relaxations with a learned potential, and not DFT, 2 runs (119 to 130 atoms): 20 to 64 s each on one shared H100.", "checks of the proposed structures with the learned potential PET-MAD and D3(BJ), 3 runs (130 to 141 atoms): 70 to 145 s each on 8 vCPUs (AMD EPYC).", "r²SCAN+rVV10 relaxation in VASP, with the learned potential PET-MAD choosing the steps, 8 runs (119 to 130 atoms): 376 to 789 s each on 32 vCPUs (AMD EPYC, Intel Xeon).", "r²SCAN+rVV10 single point in VASP, after a rough start in RPBE, 11 runs (119 to 130 atoms): 282 to 559 s each on 32 vCPUs (AMD EPYC, Intel Xeon).", "r²SCAN+rVV10 relaxation of a molecule in VASP, with the learned potential PET-MAD choosing the steps, 4 runs (11 to 21 atoms): 146 to 1,974 s each on 8 vCPUs (AMD EPYC).", "r²SCAN+rVV10 single point of a molecule in VASP, after a rough start in RPBE, 3 runs (11 to 21 atoms): 126 to 213 s each on 8 vCPUs (AMD EPYC, Intel Xeon).", "relaxations with the learned potential PET-MAD and D3(BJ), 2 runs (119 to 130 atoms): 94 to 246 s each on 16 vCPUs (AMD EPYC).", "search for the step's paths with the learned potential PET-MAD and D3(BJ) (130 atoms): 6,225 s on 16 vCPUs (AMD EPYC).", "searches for saddles and their ends with a learned potential, and not DFT, 3 runs (130 atoms): 17 to 238 s each on one shared H100.", "turning groups about their bonds, with no energies: 2 s on 4 vCPUs (Intel Xeon).", "r²SCAN+rVV10 search for saddles and their ends in VASP, with the learned potential PET-MAD choosing the steps (130 atoms): 9,441 s on 32 vCPUs (AMD EPYC).", "rev-vdW-DF2 single point in VASP, after a rough start in RPBE, 5 runs (119 to 130 atoms): 302 to 632 s each on 16 vCPUs (AMD EPYC).", "RPBE single point in VASP, after a rough start in RPBE, 5 runs (119 to 130 atoms): 209 to 383 s each on 16 vCPUs (AMD EPYC, Intel Xeon).", "HSE06-D3(BJ) single point in VASP, after a rough start in RPBE, 5 runs (119 to 130 atoms): 759 to 1,018 s each on 32 vCPUs (AMD EPYC, Intel Xeon).", "rev-vdW-DF2 single point of a molecule in VASP, after a rough start in RPBE (11 atoms): 161 s on 8 vCPUs (Intel Xeon).", "RPBE single point of a molecule in VASP, after a rough start in RPBE (11 atoms): 73 s on 8 vCPUs (Intel Xeon).", "HSE06-D3(BJ) single point of a molecule in VASP, after a rough start in RPBE (11 atoms): 51 s on 8 vCPUs (Intel Xeon).", "r²SCAN+rVV10 force constants by finite differences in VASP, 4 runs (119 to 130 atoms): 2,328 to 10,161 s each on 32 vCPUs (AMD EPYC, Intel Xeon).", "r²SCAN+rVV10 force constants by finite differences in VASP (11 atoms): 2,359 s on 8 vCPUs (AMD EPYC)."]}